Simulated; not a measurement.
{"formula": "LaC2", "space_group": "I4/mmm", "property": "relaxed structure and ground state", "method": {"name": "SCAN", "program": "VASP 6.6.1", "in_general": "The crystal is relaxed with density functional theory in VASP, a plane-wave PAW code, using SCAN, a meta-GGA functional, with spin. DFT starts from a learned potential's guess (PET-MAD or PET-OMat) where that lies near the starting structure, and from the starting structure too where the guess goes far. A few collinear magnetic orders are tried wherever a moment survives, and the relaxation keeps the starting symmetry unless such an order lowers it. All this is at 0 K, for perfectly ordered crystals, without zero-point energy, spin–orbit coupling, a Hubbard U or long-range dispersion forces. VASP gives the energies, forces and stresses, and our own optimiser moves the atoms and the cell, with the stress corrected for the finite cutoff."}, "values": {"volume_Å3_per_atom": 17.03, "density_g_per_cm3": 5.29, "formation_energy_eV_per_atom": -0.297, "band_gap_eV": 0.0, "magnetic_order": "none"}, "structure": {"cell": {"a": 3.947, "c": 6.562}, "sites": [["La", "2a", 0, 0, 0], ["C", "4e", 0, 0, 0.402]], "relaxed_in": "SCAN", "starting_structure": "a measured one from the Crystallography Open Database", "before_relaxation": {"space_group": "I4/mmm", "cell": {"a": 3.934, "c": 6.572}, "sites": [["La", "2a", 0, 0, 0], ["C", "4e", 0, 0, 0.403]]}}, "measured": ["Measured at an unlisted temperature: a = 3.934 Å and c = 6.572 Å (Atoji et al., Journal of the American Chemical Society 80, 1804, 1958; COD 4124622). The relaxed volume is 0.5% larger. In the measured cell, the relaxed fractional coordinates put every atom within 0.01 Å of its measured place."], "notes_on_the_results": {"notes": ["Relaxed LaC₂: space group I4/mmm, 3 atoms in the primitive cell, 17.03 Å³ per atom, 5.29 g/cm³", "Neighbours: La has 10 C (2 at 2.64 and 8 at 2.86 Å) and 4 La at 3.95 Å. C has 1 C at 1.29 Å and 5 La (1 at 2.64 and 4 at 2.86 Å).", "Formation energy: −0.297 eV per atom, from double hcp La (space group P6_3/mmc) and graphite (space group P6_3/mmc).", "Magnetism: no moments. No lower state came from starting with parallel spins.", "Band gap (SCAN): none, so it is a metal. The density of states at the Fermi level, averaged over about 0.1 eV, is 0.32 per eV per atom."]}, "run_times": {"this_calculation": ["VASP, SCAN single point, 3 runs (3 atoms, light settings): from 22 s (432 k-points) to 51 s (432 k-points, spin-polarised) on 4 vCPUs (AMD EPYC), summing to 1.8 min.", "The learned potential PET-OMat, finite-difference Hessian to precondition DFT's relaxation, 2 runs (3 atoms): 11 s each on 4 vCPUs.", "VASP, SCAN relaxation (3 atoms, 432 k-points, 3 steps): 66 s on 4 vCPUs (AMD EPYC).", "VASP, SCAN relaxation (3 atoms, 2,304 k-points, 3 steps): 2.1 min on 16 vCPUs (AMD EPYC).", "VASP, SCAN single point with band energies (3 atoms, 800 k-points, bands at 194 k-points): 91 s on 4 vCPUs (AMD EPYC).", "Together these used 53 vCPU-minutes."]}}